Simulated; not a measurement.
{"formula": "SrIrPdAl2", "space_group": "P4/nmm", "property": "Mössbauer parameters", "of": {"nucleus": "193Ir"}, "method": {"name": "r²SCAN", "program": "dft", "known_error": "These runs use's own PAW data, which differ from the ground state's."}, "notes": ["Spin–orbit coupling is left out, which can move the gradients at and beside Ir. In our tests it moved some heavy elements' by next to nothing, and Bi's in Bi₂Se₃ by over half."], "structure": {"origin_choice": 2, "cell": {"a": 4.36, "c": 10.204}, "sites": [["Sr", "2c", 0.25, 0.25, 0.2496], ["Ir", "2c", 0.25, 0.25, 0.6285], ["Pd", "2a", 0.75, 0.25, 0], ["Al", "2b", 0.75, 0.25, 0.5], ["Al", "2c", 0.25, 0.25, 0.8755]], "relaxed_in": "r²SCAN", "starting_structure": "a calculated one from the Open Quantum Materials Database"}, "values": {"sites": {"Ir": {"isomer_shift_mm_per_s": 1.58, "quadrupole_splitting_mm_per_s": -1.72, "Vzz_1e21_V_per_m2": -11.2, "asymmetry": 0, "Vzz_axis": "along c (towards a neighbouring Al)"}}}, "ground_state": {"method": "r²SCAN", "program": "dft", "energy_above_hull_meV_per_atom": 40, "magnetic_order": "none"}, "notes_on_the_results": {"notes": ["The parameters are for atoms at rest. Velocities are for the γ ray of 73 keV. The splitting has the sign of eQVzz, for the ground level's tabulated quadrupole moment Q of +751 mb (Stone, IAEA, INDC(NDS)-0833, 2021).", "By Löwdin's projections in the DFT code, Ir's d orbitals hold 8.30 electrons, and dxy + dx²−y² − (dxz + dyz)/2 − dz² is +0.05, with z along the axis of Vzz. These counts move charge from anions to cations, so they compare only between sites with like neighbours, and to about 0.03 electron. A positive imbalance makes Vzz more positive, but uneven p orbitals, which aren't counted, often outweigh it.", "The isomer shift is against Ir metal, from the density at the nucleus by a straight line that is fitted to the measured shifts of 7 sites. So few sites make the known error itself unsure, and five of them are complex ions, which we calculated in salts of our own choice."]}, "run_times": {"this_property": ["r²SCAN single point with electric field gradients (10 atoms, 2,028 k-points): 41 s on 4 vCPUs (Intel Xeon).", "r²SCAN single point with electric field gradients on a coarser k-mesh as a check (10 atoms, 968 k-points): 99 s on 4 vCPUs (Intel Xeon).", "r²SCAN single point (10 atoms, 432 k-points): 12 s on 4 vCPUs (AMD EPYC).", "Together these used 10 vCPU-minutes."]}}